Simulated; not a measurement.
{"formula": "TbO(OH)", "space_group": "P2_1/m", "property": "surface energy and band edges", "of": {"face": "(1 0 -1)", "termination": "H, with O at 0.47 Å beneath it as cut"}, "method": {"name": "r²SCAN on a slab, with HSE06 for the band edges that are marked so", "program": "our DFT code", "known_error": "In our tests on ten faces, ionisation energies were on average 0.4 eV off in HSE06 and 0.8 in r²SCAN, and up to 1.1 and 1.7 too low (MgO), and seven faces' affinities 0.3 and 0.4 eV off on average, and up to 0.9 and 1.2; the surface energy is untested."}, "notes": ["The cut breaks 8.9 Tb–O (2.28 Å) bonds per nm², for the two new faces together.", "The band edges leave out the 4f levels of Tb, which may really lie in the gap and set the ionisation energy or the affinity.", "The slab is bare and stoichiometric. A learned potential (PET-OMat) chose its cut and starting positions, from which r²SCAN relaxed it, with its middle held. A reconstruction may have been missed.", "The remaining notes are on the crystal's structure and ground state.", "Tb is calculated as trivalent, with its 4f electrons held in the core, so their moment and levels are left out. Its PAW file is pslibrary's, regenerated with an added f projector that was set by agreement with VASP.", "Tb's filled 4f level can really lie above the anions' bands, and narrow the gap greatly.", "The gap in r²SCAN is usually too narrow, unless a real 4f level lies inside it."], "values": {"surface_energy_J_per_m2": 0.75, "ionisation_energy_eV": 5.71, "electron_affinity_eV": 1.11, "ionisation_energy_hse06_eV": 6.38, "electron_affinity_hse06_eV": 0.78, "gap_at_face_eV": 4.61, "tensile_surface_stress_averaged_over_directions_N_per_m": 1.3, "outer_atoms_move_out_from_slab_middle_A": {"H": 0.07}}, "structure": {"cell": {"a": 4.314, "b": 3.661, "c": 6.001, "beta": 108.97}, "sites": [["Tb", "2e", 0.1668, 0.25, 0.3104], ["O", "2e", 0.7345, 0.25, 0.4508], ["O", "2e", 0.7489, 0.25, 0.9382], ["H", "2e", 0.5196, 0.25, 0.9221]], "relaxed_in": "r²SCAN", "starting_structure": "a calculated one from the Materials Project", "slab": {"atoms": 40, "thickness_A": 19.9, "surface_cell": {"a": 3.66, "b": 6.15, "gamma": 90.0}}}, "ground_state": {"method": "r²SCAN", "program": "our DFT code", "energy_above_hull_meV_per_atom": 0, "magnetic_order_without_4f_moments": "none"}, "run_times": {"this_property": ["The learned potential PET-OMat, first guess at the structure, which DFT may not use (8 atoms): 7 s on 4 vCPUs (AMD EPYC).", "The learned potential PET-OMat, screening and relaxations of candidate slabs, 3 runs (at most 128 atoms): from 54 s (1 face) to 2.6 min (12 faces) on 16 vCPUs, summing to 4.4 min.", "Our DFT code, r²SCAN relaxation in a fixed cell, 6 runs (cell with vacuum): from 10 s (24 atoms, 15 k-points, 5 steps) to 14 s (40 atoms, 15 k-points, 6 steps) on 16 vCPUs (AMD EPYC), summing to 72 s.", "Our DFT code, r²SCAN single point, 9 runs: from 7 s (8 atoms, 150 k-points) to 23 s (24 atoms, 24 k-points, cell with vacuum) on 4 vCPUs (Intel Xeon), summing to 2.1 min.", "Our DFT code, r²SCAN single point, 3 runs (cell with vacuum): from 8 s (32 atoms, 30 k-points) to 14 s (40 atoms, 24 k-points) on 16 vCPUs (AMD EPYC), summing to 33 s.", "Our DFT code, r²SCAN single point with band energies, 3 runs (cell with vacuum): from 16 s (32 atoms, 30 k-points, bands at 39 k-points) to 23 s (40 atoms, 24 k-points, bands at 26 k-points) on 16 vCPUs (AMD EPYC), summing to 58 s.", "Our DFT code, r²SCAN single point with band energies, 2 runs (8 atoms, bands at 1 k-point): 6 s (75 k-points) and 7 s (80 k-points) on 4 vCPUs (AMD EPYC).", "Our DFT code, HSE06 single point with band energies (8 atoms, 75 k-points, bands at 3 k-points): 24 s on 16 vCPUs (AMD EPYC).", "Our DFT code, HSE06 single point, 3 runs (24 atoms, cell with vacuum): from 61 s (12 k-points) to 77 s (8 k-points) on 16 vCPUs, summing to 3.5 min.", "Together these used 3.1 vCPU-hours.", "These runs were for 3 cuts of its faces together."]}}